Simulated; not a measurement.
{"formula": "Cu2C4N2H3SCl", "space_group": "P-1", "property": "one free layer's structure and bands, and the energy to peel it off the crystal", "method": {"name": "r²SCAN+rVV10, with HSE06 for the gap that is marked so", "program": "dft", "known_error": "In our tests its exfoliation energies lay within the wide scatter of measurements for three crystals and 35% under the one measurement for a fourth, the gaps of 11 monolayers were on average a fifth narrower than tunnelling spectra give on a substrate (which itself narrows them), and the ionisation energies of three dichalcogenides were within 0.15 eV of the usual values on a substrate, so that with the narrow gaps their affinities came out 0.4 to 0.6 eV too large, while wide-gap BN's ionisation energy was 1.5 eV too small. Those tests were all without HSE06."}, "notes": ["Here k is in the reciprocal vectors of the layer's cell.", "The layer's values leave out spin–orbit coupling.", "The shortest contact between the crystal's layers is H–H.", "The layer was relaxed with about 14 Å of vacuum between its images, keeping its symmetry, and wasn't tested for distortions or unstable vibrations. Its cell is converged to about 0.3% by its stress, with any steps made between relaxations in fixed cells.", "The space group and the ground state are the bulk crystal's, as are the sizes of the errors in the later notes, though their warnings about the method hold for the layer too.", "The remaining notes are on the crystal's structure and ground state.", "r²SCAN binds monovalent Cu in halides too weakly against divalent Cu and the metal, by 0.3 to 0.5 eV for each Cu atom in our tests against measurement. So it makes the real CuCl, CuBr and CuI unstable, and halides with less Cu too stable.", "r²SCAN+rVV10 puts Cu's and Ag's filled d levels too high, so such a compound's gap is typically 0.6 to 1.1 eV too narrow, and can close."], "caution": "Some of these results are doubtful; see the notes after them.", "values": {"exfoliation_energy_meV_per_Å2": 19.9, "exfoliation_energy_meV_per_atom": 23, "layer_band_gap_eV": 1.39, "layer_gap_is_direct": null, "layer_least_direct_gap_eV": 1.4, "layer_least_direct_gap_at": "Γ", "layer_band_gap_hse06_eV": 2.31, "layer_ionisation_energy_eV": 3.77, "layer_electron_affinity_eV": 2.38, "layer_magnetic_order": "none", "layer_thickness_between_outermost_nuclei_Å": 10.31, "layer_strain_when_freed_percent": {"least": -0.6, "greatest": 0.1}, "layer_spacing_in_the_crystal_Å": 10.1, "shortest_contact_between_layers_Å": 2.42}, "structure": {"free_layer": {"layer_group_in_its_standard_setting": "p-1", "cell": {"a": 3.78, "b": 7.981, "gamma": 95.35}, "columns": ["element", "x", "y", "height_Å"], "atoms": [["Cu", 0.5429, 0.9429, -1.255], ["Cu", 0.1645, 0.6231, -1.109], ["Cu", 0.8355, 0.3769, 1.109], ["Cu", 0.4571, 0.0571, 1.255], ["C", 0.5697, 0.3226, -4.116], ["C", 0.4092, 0.447, -3.443], ["C", 0.6275, 0.1785, -3.412], ["C", 0.3921, 0.2889, -1.518], ["C", 0.6079, 0.7111, 1.518], ["C", 0.3725, 0.8215, 3.412], ["C", 0.5908, 0.553, 3.443], ["C", 0.4303, 0.6774, 4.116], ["N", 0.3174, 0.4305, -2.154], ["N", 0.5413, 0.1612, -2.115], ["N", 0.4587, 0.8388, 2.115], ["N", 0.6826, 0.5695, 2.154], ["H", 0.6444, 0.337, -5.155], ["H", 0.3502, 0.5639, -3.909], ["H", 0.7443, 0.0724, -3.854], ["H", 0.2557, 0.9276, 3.854], ["H", 0.6498, 0.4361, 3.909], ["H", 0.3556, 0.663, 5.155], ["S", 0.703, 0.7273, -0.174], ["S", 0.297, 0.2727, 0.174], ["Cl", 0.0844, 0.8208, -2.946], ["Cl", 0.9156, 0.1792, 2.946]], "relaxed_in": "r²SCAN+rVV10"}, "bulk_crystal": {"cell": {"a": 3.779, "b": 8.018, "c": 10.191, "alpha": 96.66, "beta": 92.84, "gamma": 95.11}, "sites": [["Cu", "2i", 0.0455, 0.429, 0.3782], ["Cu", "2i", 0.3607, 0.8982, 0.6091], ["C", "2i", 0.0073, 0.2432, 0.9082], ["C", "2i", 0.0787, 0.6284, 0.1634], ["C", "2i", 0.1319, 0.2346, 0.6496], ["C", "2i", 0.1678, 0.112, 0.8422], ["N", "2i", 0.0144, 0.6308, 0.292], ["N", "2i", 0.2286, 0.1059, 0.7134], ["H", "2i", 0.0457, 0.7537, -0.0119], ["H", "2i", 0.2027, 0.5195, 0.1206], ["H", "2i", 0.2517, 0.007, 0.8903], ["S", "2i", 0.1914, 0.2217, 0.481], ["Cl", "2i", 0.4637, 0.7237, 0.7907]], "relaxed_in": "r²SCAN+rVV10", "starting_structure": "a measured one from the Crystallography Open Database"}}, "ground_state": {"method": "r²SCAN+rVV10", "program": "dft", "energy_above_hull_meV_per_atom": 231, "magnetic_order": "none"}, "notes_on_the_results": {"notes": ["The layer's gap comes out indirect, with its valence top at a point near k = (0.2, 0.38) and its conduction bottom at a point near k = (0.1, 0.05), but by under 0.1 eV, too little for the method to settle.", "In HSE06, by the DFT code, at the same positions and without spin–orbit coupling, the layer's gap is 2.31 eV, direct or nearly so. The crystal's gap in HSE06 is 2.21 eV."]}, "run_times": {"this_property": ["r²SCAN+rVV10 single point, 8 runs (26 atoms): from 6 s (54 k-points) to 13 s (18 k-points, cell with vacuum) on 16 vCPUs (AMD EPYC), summing to 76 s.", "r²SCAN+rVV10 relaxation in a fixed cell, 6 runs (26 atoms): from 14 s (18 k-points, cell with vacuum, 6 steps) to 27 s (54 k-points, 12 steps) on 16 vCPUs (AMD EPYC), summing to 1.9 min.", "r²SCAN+rVV10 single point with band energies, 2 runs (26 atoms, 18 k-points, cell with vacuum): 20 s (bands at 71 k-points) and 31 s (bands at 90 k-points) on 16 vCPUs (AMD EPYC).", "HSE06 single point with band energies, 2 runs (26 atoms): 35 s (56 k-points, bands at 4 k-points) and 66 s (15 k-points, bands at 7 k-points, cell with vacuum) on 32 vCPUs.", "Together these used 2.0 vCPU-hours."]}}